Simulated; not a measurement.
{"formula": "Ti2InC", "space_group": "P6_3/mmc", "property": "orbital make-up of the electronic states", "method": {"name": "r²SCAN, with Löwdin's projections of the states", "program": "our DFT code", "known_error": "In our tests on 61 crystals, our DFT code and VASP agreed within 0.05 eV on a centre and 1 point on a share nine times in ten, but another choice of orbitals often changes a share by 10 to 60% of itself, and typically moves a centre by 0.1 eV, or by 0.3 for an early metal's d and 0.7 for a metal's p."}, "notes": ["Our DFT code projects the states on free atoms' orbitals, made orthogonal by Löwdin's method, and our own script averages over energy, so counts and shares are approximate.", "A shell's centre is the mean energy of the middle 80% of its filled states, over all its element's atoms, and its marks are the means around their 10% and 90% points. Its count includes its share of the bonds, so a formally empty shell has one too.", "Energies are from the Fermi level, and states are counted down to −17 eV. A shell may have gaps between its marks, so its centre is a mean and needn't be a level. Weight in a distant band can pull a mark far out, and the centre too.", "Densities of states are of both spins, and are converged to about 5%, except beside narrow peaks and in dips. Those at the Fermi level are averaged over about 0.1 eV, so beside a steep edge they take in its tail.", "The rest of the states lies in shells that aren't named, such as most elements' outer s, or in no orbital, as between the atoms. Most metals' empty p shells aren't projected on, so their neighbours' counts and shares take in part of that weight.", "These states are calculated without spin–orbit coupling, which would split In 5p."], "values": {"filled_shells": {"Ti 3d": {"electrons_per_atom": 2.8, "centre_eV": -2.23, "lower_mark_eV": -6.3, "upper_mark_eV": -0.5}, "In 5s": {"electrons_per_atom": 1.2, "centre_eV": -5.44, "lower_mark_eV": -8.5, "upper_mark_eV": -1.9}, "In 5p": {"electrons_per_atom": 2.3, "centre_eV": -2.82, "lower_mark_eV": null, "upper_mark_eV": -0.8}, "C 2p": {"electrons_per_atom": 3.4, "centre_eV": -3.49, "lower_mark_eV": -4.8, "upper_mark_eV": -2.5}}, "states_at_the_fermi_level_per_eV_per_atom": 0.28, "mean_states_per_eV_per_atom_in_ranges_from_the_fermi_level": {"−1.5 to 0 eV": 0.63, "−0.3 to 0 eV": 0.32, "0 to 0.3 eV": 0.29, "0 to 1.5 eV": 0.53}, "shares_at_the_fermi_level_percent": {"Ti 3d": 84, "In 5p": 8, "In 5s": 3, "C 2p": 2, "the rest": 4}, "states_at_the_fermi_level_per_eV_per_atom_of_its_element": {"Ti 3d": 0.47, "In 5s": 0.03, "In 5p": 0.094, "C 2p": 0.019}}, "structure": {"cell": {"a": 3.132, "c": 14.139}, "sites": [["Ti", "4f", "1/3", "2/3", 0.5785], ["In", "2c", "1/3", "2/3", 0.25], ["C", "2a", 0, 0, 0]], "relaxed_in": "r²SCAN", "starting_structure": "a calculated one from the Materials Project"}, "ground_state": {"method": "r²SCAN", "program": "our DFT code", "energy_above_hull_meV_per_atom": 0, "magnetic_order": "none"}, "notes_on_the_results": {"notes": ["Part of In 5p lies far down, among the s bands, which pull its lower mark down to −7.1 eV, so that isn't given as a value.", "Within 1.5 eV of the Fermi level the density of states, per eV and atom and averaged over about 0.1 eV, is highest (0.97) at −1.05 eV. It stays above half of that from −1.58 to −0.38 eV. Within 1.5 eV of the Fermi level it is lowest (0.28) at +0.05 eV."]}, "run_times": {"this_property": ["Our DFT code, r²SCAN single point with density of states (8 atoms, 507 k-points, 2,880-point k-mesh for the density of states): 13 s on 4 vCPUs (AMD EPYC)."]}}